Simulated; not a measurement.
{"formula": "CaAl2C2", "space_group": "P-3m1", "property": "electronic permittivity and Born charges", "method": {"name": "HSE06 perturbation theory, with the ions held, on the structure from r²SCAN", "program": "dft", "known_error": "In our tests of HSE06 on 19 crystals without moments, the electronic permittivity was typically 2% from the measured one, and at worst 35% too low."}, "notes": ["The indices and the reflectance, at normal incidence, hold well below the gap and above the vibrations, and the polarisability is by Clausius and Mossotti's relation. A single permittivity is a mean over directions, and the single index and the reflectance follow from the mean electronic permittivity. The principal indices are listed lowest first, and the birefringence is their spread.", "Tensors have x along a and y in the plane of a and b, and a Born tensor is that of the atom at its site's listed position, with a row for each direction of the field.", "The structure's stability wasn't tested in HSE06.", "The remaining notes are on the crystal's structure and ground state.", "The gap in r²SCAN is typically 20 to 30% too narrow, by our tests."], "caution": "Some of these results are doubtful; see the notes after them.", "values": {"electronic_permittivity": 7.49, "refractive_index": 2.74, "principal_refractive_indices": [2.695, 2.695, 2.82], "birefringence": 0.125, "reflectance_below_the_gap": 0.216, "electronic_polarisability_Å3_per_formula_unit": 10.6, "electronic_permittivity_tensor": [[7.26, 0, 0], [0, 7.26, 0], [0, 0, 7.95]], "born_charges_e": [{"site": "Ca", "mean": 2.39, "tensor": [[2.03, 0, 0], [0, 2.03, 0], [0, 0, 3.1]]}, {"site": "Al", "mean": 2.12, "tensor": [[2.28, 0, 0], [0, 2.28, 0], [0, 0, 1.82]]}, {"site": "C", "mean": -3.32, "tensor": [[-3.29, 0, 0], [0, -3.29, 0], [0, 0, -3.36]]}]}, "structure": {"cell": {"a": 3.461, "c": 6.248}, "sites": [["Ca", "1a", 0, 0, 0], ["Al", "2d", "1/3", "2/3", 0.3651], ["C", "2d", "1/3", "2/3", 0.7108]], "relaxed_in": "r²SCAN", "starting_structure": "a calculated one from the Open Quantum Materials Database"}, "ground_state": {"method": "r²SCAN", "program": "dft", "energy_above_hull_meV_per_atom": 0, "magnetic_order": "none"}, "notes_on_the_results": {"notes": ["Where the gap without exact exchange is narrow or closed, as it is here, HSE06's electronic permittivity can be far off."]}, "run_times": {"this_property": ["HSE06 single point (5 atoms, 75 k-points): 6 s on 16 vCPUs (AMD EPYC).", "HSE06 DFPT permittivity and Born charges with their ground state (5 atoms, 75 k-points, 600-point k-mesh for the field's response in a reduced basis, 864-point k-mesh for the sum of the electric susceptibility, 32-point k-mesh for the exact exchange in that response): 2.8 min on 16 vCPUs (AMD EPYC).", "Together these used 47 vCPU-minutes."]}}